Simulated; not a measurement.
{"formula": "CaPtGe3", "space_group": "I4mm", "property": "orbital make-up of the electronic states", "method": {"name": "r²SCAN, with Löwdin's projections of the states", "program": "our DFT code", "known_error": "In our tests on 61 crystals, our DFT code and VASP agreed within 0.05 eV on a centre and 1 point on a share nine times in ten, but another choice of orbitals often changes a share by 10 to 60% of itself, and typically moves a centre by 0.1 eV, or by 0.3 for an early metal's d and 0.7 for a metal's p."}, "notes": ["Our DFT code projects the states on free atoms' orbitals, made orthogonal by Löwdin's method, and our own script averages over energy, so counts and shares are approximate.", "A shell's centre is the mean energy of the middle 80% of its filled states, over all its element's atoms, and its marks are the means around their 10% and 90% points. Its count includes its share of the bonds, so a formally empty shell has one too.", "Energies are from the Fermi level, and states are counted down to −12 eV, or −17 for Ge 4s and Ge 4p. A shell may have gaps between its marks, so its centre is a mean and needn't be a level. Weight in a distant band can pull a mark far out, and the centre too.", "Densities of states are of both spins, and are converged to about 5%, except beside narrow peaks and in dips. Those at the Fermi level are averaged over about 0.1 eV, so beside a steep edge they take in its tail.", "The rest of the states lies in shells that aren't named, such as most elements' outer s, or in no orbital, as between the atoms. Most metals' empty p shells aren't projected on, so their neighbours' counts and shares take in part of that weight.", "The empty d shell of Ca is projected on for the shares, and not for the counts.", "The d shell of Ca is wide enough to take in part of the neighbours' states, so its weight at the Fermi level can be too high.", "These states are calculated without spin–orbit coupling, which would split Pt 5d."], "structure": {"cell": {"a": 4.43, "c": 10.09}, "sites": [["Ca", "2a", 0, 0, 0], ["Pt", "2a", 0, 0, 0.3549], ["Ge", "2a", 0, 0, 0.5952], ["Ge", "4b", 0, 0.5, 0.2419]], "relaxed_in": "r²SCAN", "starting_structure": "a calculated one from the Alexandria database"}, "values": {"filled_shells": {"Pt 5d": {"electrons_per_atom": 9.0, "centre_eV": -4.3, "lower_mark_eV": -6.1, "upper_mark_eV": -2.3}, "Ge 4s": {"electrons_per_atom": 1.5, "centre_eV": -8.66, "lower_mark_eV": -12.0, "upper_mark_eV": -2.4}, "Ge 4p": {"electrons_per_atom": 2.9, "centre_eV": -3.82, "lower_mark_eV": -8.7, "upper_mark_eV": -0.9}}, "states_at_the_fermi_level_per_eV_per_atom": 0.28, "mean_states_per_eV_per_atom_in_ranges_from_the_fermi_level": {"−1.5 to 0 eV": 0.36, "−0.3 to 0 eV": 0.28, "0 to 0.3 eV": 0.31, "0 to 1.5 eV": 0.24}, "shares_at_the_fermi_level_percent": {"Ge 4p": 59, "Pt 5d": 15, "Ca 3d": 11, "Ge 4s": 8, "the rest": 7}, "states_at_the_fermi_level_per_eV_per_atom_of_its_element": {"Ca 3d": 0.15, "Pt 5d": 0.21, "Ge 4s": 0.04, "Ge 4p": 0.28}}, "ground_state": {"method": "r²SCAN", "program": "our DFT code", "energy_above_hull_meV_per_atom": 38, "magnetic_order": "none"}, "notes_on_the_results": {"notes": ["Within 1.5 eV of the Fermi level the density of states, per eV and atom and averaged over about 0.1 eV, is highest (0.49) at −1.45 eV. Within 1.5 eV of the Fermi level it is lowest (0.17) at +1.15 eV."]}, "run_times": {"this_property": ["Our DFT code, r²SCAN single point with density of states, 2 runs (5 atoms, 9×9×9 k-mesh, 16×16×16 k-mesh for the density of states): 47 to 54 s each on 4 vCPUs (AMD EPYC).", "Of these, the runs added for the analysis of the shells (methods run: r²SCAN) used 3.1 vCPU-minutes.", "Of these, the runs added for the analysis of the Fermi level (methods run: r²SCAN) used 3.6 vCPU-minutes.", "A calculation may also rest on runs that weren't added for it."]}}